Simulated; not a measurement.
{"formula": "SiC", "space_group": "P6_3mc", "property": "core-level shift in X-ray photoemission", "of": {"line": "C 1s", "reference": "graphite, in space group 194"}, "method": {"name": "r²SCAN without spin–orbit coupling, with a core electron taken out of one atom in a supercell of 72 atoms, and the valence electrons relaxed (ΔSCF). Our own script subtracts the reference crystal's result", "program": "VASP 6.6.1, with our DFT code and pydefect 0.10.1 for a charged supercell's images", "known_error": "In our tests on 31 lines of mostly covalent crystals with a gap and no oxygen or halogen, it missed the measured shifts by 0.3 eV on average, usually too high, and by about 0.9 in diamond, AlN and ZnS, while in ionic oxides most shifts were about 1 eV too high."}, "notes": ["The hole leaves the supercell charged. The screening part includes a correction of +0.34 eV for its periodic images, with the electrons' permittivity of 6.5 to 6.8 that our DFT code gives in r²SCAN.", "Counted from the valence band's top, as the known error's measurements of such crystals are too, a shift tells as much of that top as of the atom's charge. Counted from the Fermi level, as most spectra are, the line would lie higher by up to that top's real distance from the conduction band. The top is r²SCAN's, whose error differs between kinds of state, so a small shift between two crystals with unlike tops may be the functional's.", "The sites of C are numbered as the structure lists them, and a value without a site is the mean over its atoms.", "A positive shift is a higher binding energy than the reference's. The initial-state part is from the level's depth in the ground state, and the screening part is positive where the hole is screened less well than in the reference. Satellites, vibrations and surfaces are left out.", "The level's depth is from the crystal's own cell, and the screening part from two runs of the supercell with the same settings, with the hole and without. There the hole's atom is a species of its own, and the others may have softer PAW files.", "The reference was calculated at its measured structure.", "The remaining notes are on the crystal's structure and ground state.", "A crystal with this formula and space group has been made, but this one began from another, predicted structure, and needn't have the same arrangement of atoms.", "The gap in r²SCAN is typically 20 to 30% too narrow, by our tests."], "caution": "The crystal's structure or ground state is in some doubt; see the notes after the results.", "values": {"binding_energy_from_the_valence_band_top_eV": 281.61, "binding_energy_shift_eV": -2.79, "initial_state_part_eV": -2.66, "screening_part_eV": -0.13, "binding_energy_from_the_valence_band_top_by_site_eV": {"C1": 281.63, "C2": 281.58}, "binding_energy_shift_by_site_eV": {"C1": -2.77, "C2": -2.82}, "initial_state_part_by_site_eV": {"C1": -2.63, "C2": -2.7}, "screening_part_by_site_eV": {"C1": -0.14, "C2": -0.12}, "counted_from": "the valence band's top", "reference_counted_from": "the Fermi level"}, "structure": {"cell": {"a": 3.078, "c": 10.076}, "sites": [["Si", "2a", 0, 0, 0], ["Si", "2b", "1/3", "2/3", 0.2501], ["C", "2a", 0, 0, 0.1874], ["C", "2b", "1/3", "2/3", 0.4381]], "relaxed_in": "r²SCAN", "starting_structure": "a calculated one from the Alexandria database"}, "ground_state": {"method": "r²SCAN", "program": "our DFT code", "energy_above_hull_meV_per_atom": 0, "magnetic_order": "none"}, "notes_on_the_results": {"notes": ["The remaining notes are on the crystal's structure and ground state.", "Another structure of this formula is level with the crystal within the error of its estimate. The estimate rests on a stored DFT result in VASP's r²SCAN, shifted by a fit to the scale of our DFT code's r²SCAN. Only the shift depends on a structure that a learned potential relaxed."]}, "run_times": {"this_property": ["Our DFT code, r²SCAN DFPT permittivity and Born charges with their ground state (8 atoms, 300 k-points, 300-point k-mesh for the density and further k-points of its own for the field's response): 8 s on 4 vCPUs (AMD EPYC).", "pydefect, image-charge correction: 2 s on 4 vCPUs (AMD EPYC).", "Its runs, timed or not, include those on its reference."]}}